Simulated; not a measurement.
{"formula": "Zn2MnPN4", "space_group": "I-42m", "property": "relaxed structure and formation energy", "method": {"name": "r²SCAN", "program": "dft", "known_error": "On compounds other than oxides and halides in our tests, it missed measured formation enthalpies by 0.06 eV per atom and volumes by 1.6% on average. Its competing phases and elements may have used any of our builds. Put on one zero, their energies agreed within 0.13 meV per atom in nine of ten, but about one magnetic run in fifty ended in another state."}, "notes": ["A learned potential took the relaxation's first steps, and DFT finished it. No distortion of lower symmetry was looked for, except any that an order of spins or orbitals brings, so the crystal may be unstable against one.", "The hull is built from a list of measured and predicted phases of these elements, in the same method. Most of those were relaxed by a learned potential and then loosely by DFT, which in a few left the potential's cell as it was.", "In our tests the cohesive energies of 22 transition metals missed by 0.4 eV per atom on average, and a compound carries its elements' errors in proportion.", "Our list of phases has no other structure of this formula, so none was compared.", "Its gap is called direct or indirect in the zone of the magnetic cell, which is twice as large as the crystal's primitive cell and folds its bands.", "r²SCAN can choose the wrong magnetic order, or give one to a crystal that really has none."], "caution": "Some of these results are doubtful; see the notes after them.", "values": {"formation_energy_eV_per_atom": -0.505, "energy_above_hull_meV_per_atom": 52, "cohesive_energy_eV_per_atom": 4.09, "band_gap_eV": 0.18, "gap_is_direct": false, "least_direct_gap_eV": 0.42, "density_g_per_cm3": 5.3, "volume_Å3_per_atom": 10.69, "magnetic_order": "antiferromagnetic", "kind_of_order_is_decided_in_this_method": true, "net_moment_μB_per_formula_unit": 0.0, "dimensions_of_bonding": 3, "is_polar": false, "nearest_neighbours_Å": {"P–N": 1.65, "Mn–N": 2.01, "Zn–N": 2.01}, "neighbours": {"Zn": "4 N at 2.01 Å [ZnN₄ tetrahedron, angles 105 to 112°]", "Mn": "4 N at 2.01 Å [MnN₄ tetrahedron, angles 102 to 126°]", "P": "4 N at 1.65 Å", "N": "1 P at 1.65 Å, 1 Mn at 2.01 Å and 2 Zn at 2.01 Å"}, "shortest_distances_of_other_pairs_Å": {"Zn–Mn": 3.09, "Zn–Zn": 3.17}, "lowest_mixture_of_other_formulas": [{"formula": "Zn2PN3", "space_group": "Cmc2_1", "share_of_atoms": 0.75, "formation_energy_eV_per_atom": -0.546, "structure_is_from": "the Materials Project"}, {"formula": "MnN", "space_group": "Fm-3m", "share_of_atoms": 0.25, "formation_energy_eV_per_atom": -0.587, "structure_is_from": "the Materials Project"}], "energy_above_that_mixture_meV_per_atom": 52}, "structure": {"cell": {"a": 4.476, "c": 8.535}, "sites": [["Zn", "4d", 0, 0.5, 0.25], ["Mn", "2a", 0, 0, 0], ["P", "2b", 0, 0, 0.5], ["N", "8i", 0.2177, 0.2177, 0.3933]], "relaxed_in": "r²SCAN", "before_relaxation": {"source": "a calculated one from the Alexandria database", "space_group": "I-42m", "cell": {"a": 4.505, "c": 8.649}, "sites": [["Zn", "4d", 0, 0.5, 0.25], ["Mn", "2a", 0, 0, 0], ["P", "2b", 0, 0, 0.5], ["N", "8i", 0.218, 0.218, 0.3944]]}}, "notes_on_the_results": {"notes": ["Through its 4 N, Zn shares corners with 4 Zn (Zn–N–Zn 104°), 4 Mn and 4 P. Through its 4 N, Mn shares corners with 8 Zn and 4 P. Through its 4 N, P shares corners with 8 Zn and 4 Mn.", "The formation energy is relative to hcp Zn, antiferromagnetic δ-Mn (lower in r²SCAN than its usual form), black P (measured enthalpies usually start from red P or else from white P, which lies higher) and N₂ molecules.", "Calculated moments can open a gap as narrow as this crystal's in one that is really a metal, as r²SCAN's do in TaSe₂, though a real gap may also be wider."]}, "run_times": {"relaxation_and_ground_state": ["The learned potential PET-OMat, first guess at the structure, which DFT may not use (8 atoms): 11 s on 4 vCPUs (AMD EPYC).", "r²SCAN single point, 7 runs (spin-polarised): from 9 s (8 atoms, 5×5×5 k-mesh) to 27 s (8 atoms, 1,024 k-points) on 4 vCPUs (AMD EPYC), summing to 1.8 min.", "r²SCAN single point, 3 runs (16 atoms, spin-polarised): from 10 s (216 k-points, light settings) to 17 s (216 k-points) on 16 vCPUs (AMD EPYC), summing to 42 s.", "r²SCAN relaxation (8 atoms, 200 k-points, spin-polarised, 6 steps): 18 s on 4 vCPUs (AMD EPYC).", "r²SCAN relaxation (8 atoms, 432 k-points, spin-polarised, 2 steps): 9 s on 16 vCPUs (AMD EPYC).", "r²SCAN single point with band energies, 2 runs (16 atoms, 216 k-points, spin-polarised): 16 s (bands at 12 k-points) and 31 s (bands at 141 k-points) on 16 vCPUs (AMD EPYC).", "Together these used 35 vCPU-minutes."]}}